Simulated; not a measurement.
{"material": "amorphous SiO₂/largely crystalline HfO₂ with an oxide layer of 75% Sr and 25% Nd", "family": "dipole layers between amorphous silica and largely crystalline hafnia", "design": {"dopant": "Nd", "codopant": "Sr", "share": 75}, "added_cations_1e14_per_cm2": {"Nd": 1.81, "Sr": 5.44}, "method": "Learned potentials made this structure. NEP89 quenched the two films, and PET-MAD relaxed them, and then, with every mass set to 25 u, melted the middle of the stack at 5000 K, held it at 3200 K for 4.5 ps, cooled it to 1400 K in 9 ps and then to 100 K, and relaxed it. r²SCAN in our DFT code at 500 eV (PAW, Γ point, dipole correction) then relaxed it for up to 12 steps, towards 0.12 eV/Å. Atoms tagged 0 stayed where the potentials put them, and those tagged 2 moved as one body. The undoped stacks' and crystalline oxides' values were calculated beforehand in our DFT code, with the same PAW files. A threshold shift is the vacuum step of a blank, which is the same stack with a layer of HfO₂, less this stack's. The learned potential is poor for open 4f shells, so it melted La in place of Nd, and only the DFT relaxation tells the two apart. There Nd is trivalent, with its 4f electrons held in the core, so their levels are left out of the gap.", "check_against_measurements": "This method missed its check: for six elements, differences between mean shifts were 0.32 V off, where 0.25 was allowed and predicting no change gives 0.44. That supports a large change's direction, and not its size. The other quantities are unchecked. No measured shift was compared for Nd. Measured with Sr alone, in other stacks: the most negative of five caps of unknown dose (Kirsch et al., Applied Physics Letters, 2008), whose shifts were 0.25 to 0.6 V in size (Sivasubramani et al., VLSI Symposium 2007).", "limits": "There is no silicon channel, gate metal or fixed charge, and the layer was put at the interface by hand. The potentials have no explicit long-range electrostatics. PET-MAD's energies favour large dipoles more than r²SCAN's do, so it probably exaggerates differences between layers. The slab's free faces can set its gap. The melt's height is fixed by an assumed volume for each oxide, which the added thickness mostly repeats.", "note": "This is one small glass. Its step scatters from glass to glass by 0.6 to 1.2 V, depending on the layer, so only the mean of many is a prediction. A state's shares are as our DFT code divides it among the atoms, and another division would give other shares.", "caution": "Some of these results are doubtful; see the notes after them.", "zero_of_the_shifts": "The blank only adds HfO₂ to HfO₂, which should shift nothing, yet its vacuum step lies 0.26 ± 0.05 V from that of the stack with no layer, for an unknown cause. So the zero of these shifts is unsure by about that much, and those from the blank were mostly more negative than the measured ones.", "threshold_shift_of_all_cells_V": {"mean": -0.955, "standard_error": 0.083, "cells": 128, "mean_from_the_stack_with_no_layer": -0.69}, "r2SCAN": {"vacuum_step_hafnia_less_silica_eV": -1.089, "slab_gap_eV": 3.89, "highest_filled_state_shares": {"O": 0.95, "Si": 0.03, "Hf": 0.0, "Nd": 0.0, "Sr": 0.02}, "lowest_empty_state_shares": {"O": 0.39, "Si": 0.0, "Hf": 0.6, "Nd": 0.0, "Sr": 0.0}, "threshold_shift_V": -0.551, "largest_force_left_eV_per_angstrom": 0.35, "dopants": {"Nd": {"effective_coordination_number": 5.9, "oxygen_bond_angstrom": 2.411, "share_of_its_oxygens_on_Si": 0.31, "share_of_its_oxygens_on_Hf": 0.77}, "Sr": {"effective_coordination_number": 5.08, "oxygen_bond_angstrom": 2.546, "share_of_its_oxygens_on_Si": 0.52, "share_of_its_oxygens_on_Hf": 0.56}}, "Si_O_Si_bridges": 42, "oxygens_on_one_Si": 12, "O_O_bonds": 0}, "HSE06_on_that_structure": {"vacuum_step_hafnia_less_silica_eV": -1.27, "slab_gap_eV": 4.913}, "structure_from_the_learned_potentials": {"cell_angstrom": [10.5, 10.5, 29.0], "elements": "O O Si O Si O Si O O O O Si O Si O O Si O O O O O O Si O O O O Si O O O Si Si Si O O Si O O Si O Si O O Si Si O O Si O Si Si O Si Si O O O O O O O O O O O Si O O Si Si O O Hf Hf O O O Hf Hf O O O O Hf Hf O Hf O Hf Hf O O O O O O O Hf Hf O O O O O O O O O Hf Hf O O O Hf Hf O O Hf O Hf O O O O Hf O Hf Hf O Hf Hf O O O O O Hf O Hf O O O O Nd Sr O Sr O Sr Sr O O Sr O Sr O Nd O O", "tags": "00001100111011010101000000110000100001011011001110101111010001100100101011122122111212212221211121221111211112211212122221222111222112221212122111111111111111111", "positions_angstrom": [[2.664, 7.051, 7.52], [5.564, 3.476, 7.992], [6.219, 0.589, 7.021], [2.446, 10.055, 8.931], [6.674, 3.835, 11.786], [6.111, 0.155, 10.564], [6.163, 3.412, 6.491], [1.375, 8.033, 5.487], [6.375, 10.008, 13.21], [7.122, 6.841, 10.153], [7.424, 7.617, 14.03], [8.824, 4.387, 7.309], [5.735, 5.289, 11.541], [3.546, 5.67, 16.371], [7.292, 1.156, 8.134], [1.451, 5.354, 10.265], [5.41, 6.345, 5.998], [4.311, 6.902, 9.906], [6.736, 7.254, 5.688], [0.069, 9.83, 10.273], [0.376, 8.959, 7.739], [8.032, 5.595, 7.989], [9.531, 3.603, 8.549], [0.558, 3.048, 8.571], [3.46, 4.846, 8.57], [6.916, 9.828, 6.287], [8.046, 4.337, 12.447], [6.724, 2.79, 10.436], [0.179, 8.973, 6.14], [4.008, 6.889, 5.303], [3.392, 2.081, 8.592], [5.607, 4.732, 5.674], [2.06, 3.957, 10.857], [7.649, 8.38, 6.479], [3.836, 6.4, 8.447], [9.908, 4.815, 6.168], [5.872, 1.86, 6.024], [7.739, 9.161, 13.619], [5.21, 6.528, 7.596], [1.569, 7.888, 9.938], [9.562, 10.458, 11.41], [7.77, 8.082, 8.089], [5.67, 6.763, 10.831], [9.711, 6.78, 9.657], [9.162, 8.438, 5.841], [3.307, 0.58, 7.969], [8.22, 6.831, 9.01], [8.688, 9.349, 12.253], [0.107, 0.538, 12.509], [0.934, 4.253, 6.063], [1.817, 3.794, 12.413], [4.21, 3.451, 8.855], [7.153, 1.271, 9.887], [5.771, 3.136, 12.935], [1.076, 9.224, 9.154], [5.463, 9.782, 11.852], [0.987, 2.714, 5.441], [3.682, 3.528, 10.519], [1.383, 4.032, 7.592], [1.86, 5.415, 5.43], [4.829, 0.07, 7.717], [1.155, 2.854, 10.033], [8.606, 0.956, 10.556], [2.594, 0.757, 6.514], [7.766, 3.491, 6.509], [2.828, 4.831, 17.662], [0.278, 0.039, 5.634], [2.464, 6.873, 5.9], [3.96, 10.248, 12.188], [0.528, 1.597, 7.823], [0.595, 6.7, 10.548], [1.073, 1.298, 6.293], [5.454, 7.322, 20.027], [0.46, 6.962, 12.112], [8.981, 5.428, 19.54], [2.552, 8.75, 23.276], [1.081, 8.753, 21.882], [8.254, 4.748, 16.041], [9.052, 8.761, 21.675], [2.553, 1.748, 23.275], [9.547, 8.744, 19.34], [9.433, 9.174, 17.317], [10.397, 5.068, 18.104], [1.406, 0.001, 23.696], [1.477, 9.473, 15.169], [2.552, 5.246, 23.273], [10.469, 3.499, 22.16], [2.329, 0.382, 19.628], [7.806, 5.251, 23.26], [3.85, 6.999, 23.646], [5.215, 7.0, 22.17], [3.866, 1.708, 19.442], [3.849, 10.499, 23.651], [7.647, 3.998, 19.196], [0.898, 2.177, 17.521], [6.48, 9.247, 17.066], [9.052, 1.75, 21.678], [3.436, 4.456, 15.27], [1.084, 5.249, 21.877], [5.213, 10.5, 22.173], [1.61, 5.008, 19.368], [1.065, 8.565, 18.434], [8.102, 7.105, 18.811], [2.585, 6.687, 19.702], [3.798, 8.754, 21.69], [7.817, 9.971, 19.259], [10.354, 6.916, 20.111], [6.551, 1.434, 17.92], [5.349, 3.058, 20.014], [6.328, 8.751, 21.877], [5.216, 3.499, 22.17], [0.982, 8.057, 16.417], [10.459, 3.658, 20.114], [6.33, 1.748, 21.883], [2.383, 3.139, 19.683], [10.471, 7.0, 22.159], [2.666, 8.699, 19.66], [9.103, 7.003, 23.628], [6.66, 10.498, 23.695], [7.805, 8.752, 23.262], [9.056, 5.252, 21.675], [5.977, 8.978, 19.08], [1.405, 3.5, 23.697], [9.101, 0.003, 23.638], [3.802, 1.747, 21.689], [10.366, 10.448, 20.092], [9.5, 3.433, 16.833], [4.024, 9.024, 18.311], [7.807, 1.749, 23.266], [10.467, 0.003, 22.163], [3.85, 3.496, 23.646], [7.994, 0.195, 17.121], [0.612, 1.743, 19.429], [6.33, 5.251, 21.876], [6.661, 3.504, 23.691], [1.408, 6.998, 23.691], [10.186, 6.974, 15.517], [9.1, 3.502, 23.631], [2.4, 2.952, 16.286], [3.802, 5.246, 21.69], [7.28, 2.029, 19.596], [1.084, 1.751, 21.881], [6.662, 7.002, 23.69], [5.249, 0.152, 20.053], [9.09, 1.822, 18.582], [8.052, 7.296, 16.244], [6.276, 4.883, 14.51], [8.793, 1.73, 16.0], [3.655, 2.192, 12.777], [5.118, 5.959, 16.608], [10.214, 5.053, 13.502], [4.02, 10.255, 16.192], [2.661, 7.006, 16.125], [3.718, 1.888, 17.45], [1.84, 8.999, 12.467], [0.423, 3.45, 15.418], [5.276, 5.238, 18.979], [5.512, 8.134, 11.694], [0.131, 0.908, 14.766], [8.418, 9.855, 14.947], [2.57, 1.548, 14.946]]}, "structure_after_r2SCAN": {"cell_angstrom": [10.5, 10.5, 29.0], "elements": "O O Si O Si O Si O O O O Si O Si O O Si O O O O O O Si O O O O Si O O O Si Si Si O O Si O O Si O Si O O Si Si O O Si O Si Si O Si Si O O O O O O O O O O O Si O O Si Si O O Hf Hf O O O Hf Hf O O O O Hf Hf O Hf O Hf Hf O O O O O O O Hf Hf O O O O O O O O O Hf Hf O O O Hf Hf O O Hf O Hf O O O O Hf O Hf Hf O Hf Hf O O O O O Hf O Hf O O O O Nd Sr O Sr O Sr Sr O O Sr O Sr O Nd O O", "tags": "00001100111011010101000000110000100001011011001110101111010001100100101011122122111212212221211121221111211112211212122221222111222112221212122111111111111111111", "positions_angstrom": [[2.664, 7.051, 7.52], [5.564, 3.476, 7.992], [6.219, 0.589, 7.021], [2.446, 10.055, 8.931], [6.975, 3.954, 11.706], [6.24, 0.211, 10.545], [6.163, 3.412, 6.491], [1.375, 8.033, 5.487], [6.406, 10.083, 13.173], [7.204, 6.87, 10.155], [7.704, 7.803, 13.903], [8.824, 4.387, 7.309], [5.854, 5.31, 11.524], [4.091, 6.382, 15.963], [7.292, 1.156, 8.134], [1.465, 5.313, 10.512], [5.41, 6.345, 5.998], [4.364, 6.883, 9.903], [6.736, 7.254, 5.688], [0.095, 9.744, 10.202], [0.376, 8.959, 7.739], [8.032, 5.595, 7.989], [9.531, 3.603, 8.549], [0.558, 3.048, 8.571], [3.46, 4.846, 8.57], [6.916, 9.828, 6.287], [8.373, 4.585, 12.102], [6.812, 2.841, 10.405], [0.179, 8.973, 6.14], [4.008, 6.889, 5.303], [3.392, 2.081, 8.592], [5.607, 4.732, 5.674], [2.088, 3.854, 10.907], [7.649, 8.38, 6.479], [3.836, 6.4, 8.447], [9.908, 4.815, 6.168], [5.872, 1.86, 6.024], [7.88, 9.354, 13.461], [5.21, 6.528, 7.596], [1.663, 7.802, 9.812], [9.666, 10.56, 11.263], [7.77, 8.082, 8.089], [5.744, 6.777, 10.801], [9.79, 6.74, 9.57], [9.162, 8.438, 5.841], [3.307, 0.58, 7.969], [8.274, 6.834, 8.992], [8.691, 9.515, 12.046], [0.241, 0.652, 12.28], [0.934, 4.253, 6.063], [1.955, 3.466, 12.437], [4.21, 3.451, 8.855], [7.25, 1.33, 9.84], [6.285, 3.266, 12.985], [1.121, 9.167, 9.122], [5.55, 9.801, 11.776], [0.987, 2.714, 5.441], [3.722, 3.544, 10.5], [1.383, 4.032, 7.592], [1.86, 5.415, 5.43], [4.829, 0.07, 7.717], [1.171, 2.846, 10.018], [8.753, 1.077, 10.387], [2.594, 0.757, 6.514], [7.766, 3.491, 6.509], [3.342, 5.523, 17.213], [0.278, 0.039, 5.634], [2.464, 6.873, 5.9], [4.057, 10.305, 12.028], [0.528, 1.597, 7.823], [0.64, 6.72, 10.516], [1.073, 1.298, 6.293], [6.211, 7.811, 19.632], [0.464, 7.209, 12.008], [9.611, 5.918, 19.141], [3.355, 9.311, 22.832], [1.885, 9.314, 21.439], [8.868, 5.196, 15.664], [9.856, 9.322, 21.232], [3.357, 2.309, 22.832], [10.284, 9.271, 18.932], [10.1, 9.572, 16.884], [10.975, 5.622, 17.67], [2.21, 0.562, 23.253], [1.828, 10.151, 14.71], [3.356, 5.807, 22.83], [11.273, 4.06, 21.717], [3.075, 0.986, 19.213], [8.61, 5.812, 22.816], [4.654, 7.559, 23.202], [6.019, 7.561, 21.727], [4.546, 2.369, 19.051], [4.653, 11.06, 23.207], [8.437, 4.439, 18.62], [1.647, 2.8, 17.19], [7.177, 9.6, 16.776], [9.856, 2.311, 21.234], [4.058, 5.15, 14.866], [1.888, 5.809, 21.434], [6.017, 11.061, 21.729], [2.212, 5.667, 18.946], [1.767, 9.156, 18.016], [8.799, 7.672, 18.486], [3.325, 7.277, 19.293], [4.602, 9.315, 21.246], [8.57, 10.55, 18.818], [11.134, 7.395, 19.652], [7.31, 1.905, 17.285], [6.144, 3.616, 19.554], [7.131, 9.312, 21.433], [6.02, 4.06, 21.726], [1.479, 8.736, 15.971], [11.173, 4.231, 19.684], [7.134, 2.309, 21.44], [3.146, 3.842, 19.304], [11.275, 7.561, 21.715], [3.353, 9.296, 19.25], [9.906, 7.564, 23.185], [7.463, 11.059, 23.251], [8.608, 9.312, 22.818], [9.859, 5.813, 21.232], [6.733, 9.495, 18.73], [2.209, 4.061, 23.253], [9.905, 0.564, 23.195], [4.606, 2.308, 21.246], [11.126, 10.972, 19.66], [10.122, 3.883, 16.549], [4.775, 9.63, 17.99], [8.611, 2.31, 22.822], [11.271, 0.564, 21.719], [4.654, 4.056, 23.202], [8.723, 0.603, 16.565], [1.3, 2.31, 19.035], [7.134, 5.812, 21.432], [7.464, 4.064, 23.248], [2.212, 7.558, 23.248], [10.743, 7.558, 15.079], [9.904, 4.063, 23.188], [3.078, 3.614, 15.927], [4.605, 5.807, 21.246], [7.927, 2.417, 19.044], [1.887, 2.312, 21.437], [7.465, 7.563, 23.246], [6.118, 0.826, 19.584], [9.83, 2.332, 18.171], [8.661, 7.696, 16.009], [6.637, 5.33, 14.292], [9.673, 2.119, 15.542], [4.268, 2.241, 12.495], [5.655, 6.616, 16.304], [10.312, 5.486, 13.489], [4.937, 10.907, 15.877], [3.22, 7.712, 15.648], [4.489, 2.645, 17.077], [1.887, 9.16, 12.42], [1.086, 4.085, 15.155], [5.664, 5.804, 18.621], [5.608, 8.163, 11.651], [0.974, 1.786, 14.113], [8.601, 10.166, 14.667], [3.294, 2.111, 14.692]]}, "notes_on_the_results": {"known_limit": "Where our DFT code holds a lanthanide's 4f shell in the core, it uses pslibrary's PAW files with an added f projector. That projector was set by agreement with VASP, so a repeat in VASP isn't wholly independent. "}, "run_times": ["melt and quench of 2 cells with the learned potential PET-MAD, 64 runs (161 atoms): 1,930 to 5,712 s each on 4 vCPUs (AMD EPYC, Intel Xeon).", "r²SCAN relaxation in our DFT code, 128 runs (161 atoms): 146 to 1,354 s each on 16 vCPUs (AMD EPYC, Intel Xeon).", "HSE06 single point in our DFT code, 4 runs (161 atoms): 535 to 1,103 s each on 16 vCPUs (AMD EPYC, Intel Xeon)."]}